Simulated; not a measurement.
{"formula": "Li5ReO6", "space_group": "C2/m", "property": "point defect", "of": {"defect": "Mg on Li's site", "site": ["Li", "4g", 0, 0.3233, 0]}, "method": {"name": "HSE06 supercell at one k-point, with the atoms held where r²SCAN left them after a search in PBEsol, and corrected for its size", "program": "VASP 6.6.1, with our DFT code for the band gap and the permittivities, and pydefect 0.10.1 for the correction"}, "notes": ["Charges from +1 to −1 were calculated, in a supercell of 96 atoms whose images lie 10.0 Å apart. There, at one mean-value k-point, away from Γ, VASP relaxed twelve defect structures with PBEsol, and then, with r²SCAN, the best at each charge that the defect held. A relaxation stops, often at its first step in the second functional, once it is predicted to gain under 4 meV more in the first or 8 meV in the second, and that gain is counted. One that runs out of steps may have up to 50 meV left. The size correction (after Kumagai and Oba) uses a static permittivity of 18 to 25 by axis. Of three sites it is on the one that is lowest at a charge of +1, by 0.08 and 0.15 eV in PBEsol. Its other charges were started only there, and on another site its levels may differ.", "The remaining notes are on the crystal's structure and ground state.", "The gap in r²SCAN is typically 20 to 30% too narrow, by our tests."], "caution": "Some of these results are doubtful; see the notes after them.", "values": {"stable_charges": null, "transition_levels": null}, "structure": {"cell": {"a": 5.029, "b": 8.676, "c": 4.997, "beta": 110.03}, "sites": [["Li", "2a", 0, 0, 0], ["Li", "4g", 0, 0.3233, 0], ["Li", "4h", 0, 0.1663, 0.5], ["Re", "2d", 0, 0.5, 0.5], ["O", "4i", 0.2717, 0, 0.7266], ["O", "8j", 0.2304, 0.3468, 0.734]], "relaxed_in": "r²SCAN", "starting_structure": "a measured one from the Crystallography Open Database"}, "ground_state": {"method": "r²SCAN", "program": "our DFT code", "energy_above_hull_meV_per_atom": 0, "magnetic_order": "none"}, "notes_on_the_results": {"notes": ["VASP then ran HSE06 on two of the defect's structures and on the perfect cell, with the atoms held. Those are the states that were stable in r²SCAN or might become so, and the hybrid hasn't tested any other charge. The valence-band top is the perfect cell's highest level, moved by r²SCAN's step from its k-point to the true top, and the gap of 3.6 eV is HSE06's by our DFT code. These values leave out spin–orbit coupling, which narrows the ground state's gap by 0.08 eV.", "Its levels in HSE06 aren't settled, since not every run finished soundly.", "Counting from the valence-band top, the study from r²SCAN's energies, in the same gap, has (+1/0) at 2.68 eV. That study's energy at a charge of 0 isn't plain r²SCAN's, whose self-interaction tends to spread a carrier. The trapped electron's energy is taken from its orbital, as calculated in the same structure without that carrier.", "These further numbers aren't settled. HSE06 has only a state at a charge of +1, and so no level."], "on_the_method": {"known_error": "Twenty donors' levels were 0.13 eV from measured ones on average, but the eight deeper than 0.1 eV were 0.3 off and the worst 1.2."}}, "run_times": {"this_property": ["Our DFT code, r²SCAN single point (12 atoms, 100 k-points): 5 s on 4 vCPUs (AMD EPYC).", "Our DFT code, HSE06 single point with band energies (12 atoms, 100 k-points, bands at 6 k-points): 57 s on 16 vCPUs (Intel Xeon).", "Our DFT code, r²SCAN single point with band energies (12 atoms, 6×6×6 k-mesh, bands at 4 k-points): 5 s on 4 vCPUs (AMD EPYC).", "Our DFT code, r²SCAN DFPT Γ-point phonons, permittivity and Born charges with their ground state (12 atoms, 135 k-points, further k-points of its own for the field's response): 17 s on 16 vCPUs (AMD EPYC).", "pydefect, finite-size charge corrections, 16 runs: 2 to 3 s each on 4 vCPUs (AMD EPYC), summing to 41 s.", "Its runs, timed or not, include those on the perfect crystal, and the semilocal search for the defect's structures."]}}